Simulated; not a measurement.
{"formula": "CaLa2Pt2", "space_group": "P4/mbm", "property": "plasma frequency and Fermi velocity", "method": {"name": "r²SCAN", "program": "The DFT code and BoltzTraP2 26.3.1", "known_error": "In our tests on 28 metals, its plasma frequencies missed the measured ones by 13% in the median and were mostly too high, most of all in the magnets Fe and FeSn, at 1.7 and 2.6 times the measured."}, "notes": ["BoltzTraP2 interpolated the bands from 520 irreducible k-points. The sums over the Fermi surface are at 300 K, without spin–orbit coupling. The plasma frequency is Drude's, unscreened. All electrons are taken to have one mean free path λ, which isn't calculated. Correlations that make electrons heavier are left out."], "structure": {"cell": {"a": 8.047, "c": 4.102}, "sites": [["Ca", "2a", 0, 0, 0], ["La", "4h", 0.1595, 0.6595, 0.5], ["Pt", "4g", 0.3605, 0.8605, 0]], "relaxed_in": "r²SCAN", "starting_structure": "a calculated one from the Open Quantum Materials Database"}, "values": {"plasma_frequency_eV": 3.04, "rms_fermi_velocity_1e5_m_per_s": 3.53, "resistivity_times_mean_free_path_1e-16_ohm_m2": 20.1, "lowest_plasma_frequency_eV": 2.99, "highest_plasma_frequency_eV": 3.13, "resistivity_times_mean_free_path_along_best_axis_1e-16_ohm_m2": 19.0, "resistivity_times_mean_free_path_along_worst_axis_1e-16_ohm_m2": 20.7}, "ground_state": {"method": "r²SCAN", "program": "dft", "energy_above_hull_meV_per_atom": 18, "magnetic_order": "none"}, "notes_on_the_results": {"notes": ["The plasma frequency is 2.99 eV in the ab plane and 3.13 along c, with a root mean square of 3.04. On their own k-mesh, these sums have 0.75 states per eV and atom at the Fermi level.", "The resistivity times λ is 20.7 × 10⁻¹⁶ Ω m² in the ab plane and 19.0 along c, with a harmonic mean of 20.1."]}, "run_times": {"this_property": ["r²SCAN single point with band energies (10 atoms, 160 k-points, bands at 42 k-points): 31 s on 4 vCPUs (AMD EPYC).", "r²SCAN single point with band energies, 6 runs (10 atoms, 160 k-points): from 11 s (bands at 215 k-points) to 23 s (bands at 320 k-points) on 16 vCPUs (AMD EPYC), summing to 1.9 min.", "BoltzTraP2, band interpolation and Boltzmann transport, 4 runs (10 atoms, 8 bands): from 3 s (215 irreducible k-points) to 5 s (520 irreducible k-points) on 4 vCPUs (AMD EPYC), summing to 16 s.", "Together these used 34 vCPU-minutes."]}}